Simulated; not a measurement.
{"formula": "Bi3S4", "space_group": "R-3m", "property": "Bader charges", "method": {"name": "r²SCAN+rVV10, with Bader's analysis of the density", "program": "our DFT code", "known_error": "In our tests on over 100 crystals, our DFT code's and VASP's mean charges of an element differed by 0.01 e in the median, and by about 0.3 e at most, in perchlorates, where our DFT code's match a calculation with all the electrons."}, "notes": ["Sites are numbered by element in the order of the structure's list, and are given only where an element's atoms differ by 0.05 e or more.", "A Bader charge is not an oxidation state: in a salt it's usually smaller, and in an alloy it also counts how the atoms share the space.", "Our own script averages the atoms' charges, and gives any maximum of the density on a bond between two like atoms of a non-metal or metalloid to those atoms.", "Electrons between the atoms, as in an electride, count as an atom's unless the density has a maximum there.", "The values leave out spin–orbit coupling."], "structure": {"cell": {"a": 4.179, "c": 36.36}, "sites": [["Bi", "3a", 0, 0, 0], ["Bi", "6c", 0, 0, 0.4282], ["S", "6c", 0, 0, 0.1298], ["S", "6c", 0, 0, 0.291]], "relaxed_in": "r²SCAN+rVV10", "starting_structure": "a calculated one from the Alexandria database"}, "values": {"mean_charges_e": {"Bi": 1.19, "S": -0.89}, "charges_of_unlike_sites_e": {"S1": -0.8, "S2": -0.99}, "mean_basin_volumes_Å3": {"Bi": 24.0, "S": 27.8}}, "ground_state": {"method": "r²SCAN+rVV10", "program": "our DFT code", "energy_above_hull_meV_per_atom": 113, "magnetic_order": "none"}, "run_times": {"this_property": ["Our DFT code, r²SCAN+rVV10 single point with Bader charges (7 atoms, 675 k-points): 16 s on 4 vCPUs (AMD EPYC)."]}}